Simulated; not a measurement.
{"formula": "CaAg2TiF8", "space_group": "P2/m", "property": "relaxed structure and formation energy", "method": {"name": "r²SCAN", "program": "dft", "known_error": "On oxides and halides in our tests, it missed measured formation enthalpies by 0.07 eV per atom and volumes by 1% on average. Its competing phases and elements may have used one too. Put on one zero, their energies agreed within 0.13 meV per atom in nine of ten, but about one magnetic run in fifty ended in another state."}, "notes": ["The hull is built from a list of measured and predicted phases of these elements, in the same method. Most of those were relaxed by a learned potential and then loosely by DFT, which in a few left the potential's cell as it was.", "In our tests the cohesive energies of 22 transition metals missed by 0.4 eV per atom on average, and a compound carries its elements' errors in proportion.", "A label such as F1 counts that element's sites, in the structure's order.", "The formation energy is relative to fcc Ag, fcc Ca, ω-Ti (lower in r²SCAN than its usual form) and F₂ molecules.", "Our list of phases has no other structure of this formula, so none was compared.", "r²SCAN puts Cu's and Ag's filled d levels too high, so such a compound's gap is typically 1 to 2 eV too narrow, and can close."], "structure": {"cell": {"a": 4.711, "b": 6.807, "c": 5.661, "beta": 92.89}, "sites": [["Ag", "2i", 0, 0.259, 0], ["Ca", "1g", 0.5, 0, 0.5], ["Ti", "1h", 0.5, 0.5, 0.5], ["F", "2m", 0.1314, 0, 0.2539], ["F", "2n", 0.1768, 0.5, 0.2986], ["F", "4o", 0.3574, 0.2944, 0.6848]], "relaxed_in": "r²SCAN", "before_relaxation": {"source": "a calculated one from the Alexandria database", "space_group": "P2/m", "cell": {"a": 4.935, "b": 6.89, "c": 5.774, "beta": 92.35}, "sites": [["Ag", "2i", 0, 0.2568, 0], ["Ca", "1g", 0.5, 0, 0.5], ["Ti", "1h", 0.5, 0.5, 0.5], ["F", "2m", 0.1796, 0, 0.2299], ["F", "2n", 0.2202, 0.5, 0.269], ["F", "4o", 0.3289, 0.2945, 0.6618]]}}, "values": {"formation_energy_eV_per_atom": -2.932, "energy_above_hull_meV_per_atom": 81, "cohesive_energy_eV_per_atom": 4.56, "band_gap_eV": 1.9, "gap_is_direct": false, "least_direct_gap_eV": 1.94, "density_g_per_cm3": 4.17, "volume_Å3_per_atom": 15.11, "magnetic_order": "none", "dimensions_of_bonding": 3, "is_polar": false, "nearest_neighbours_Å": {"Ti–F": 1.86, "Ca–F": 2.17, "Ag–F": 2.34}, "neighbours": {"Ag": "6 F (2 at 2.34, 2 at 2.47 and 2 at 2.53 Å)", "Ca": "6 F (2 at 2.17 and 4 at 2.37 Å)", "Ti": "6 F (2 at 1.86 and 4 at 1.89 Å) [TiF₆ octahedron, angles 85 to 95°]", "F1": "1 Ca at 2.17 Å and 2 Ag at 2.34 Å", "F2": "1 Ti at 1.86 Å and 2 Ag at 2.47 Å", "F3": "1 Ti at 1.89 Å, 1 Ca at 2.37 Å and 1 Ag at 2.53 Å"}, "shortest_distances_of_other_pairs_Å": {"Ag–Ag": 3.28, "Ca–Ti": 3.4, "Ag–Ti": 3.95}, "lowest_mixture_of_other_formulas": [{"formula": "Ag2TiF6", "space_group": "P-31m", "share_of_atoms": 0.75, "formation_energy_eV_per_atom": -2.602, "structure_is_by_analogy": true}, {"formula": "CaF2", "space_group": "Fm-3m", "share_of_atoms": 0.25, "formation_energy_eV_per_atom": -4.245, "structure_is_from": "the Materials Project"}], "energy_above_that_mixture_meV_per_atom": 81}, "notes_on_the_results": {"notes": ["DFT reaches this structure both by itself and after a learned potential has taken the relaxation's first steps. No distortion of lower symmetry was looked for, except any that an order of spins or orbitals brings, so the crystal may be unstable against one.", "Through its 6 F, Ag shares edges with 2 Ag, and corners with 4 Ca and 4 Ti. Through its 6 F, Ca shares edges with 2 Ti, and corners with 8 Ag. Through its 6 F, Ti shares edges with 2 Ca, and corners with 8 Ag.", "No moments survive from a start with parallel spins.", "The band gap is indirect, from the zone-boundary point k = (0.5, 0, 0) to the zone-boundary point k = (0.5, 0, −0.5). The least direct gap lies at the zone-boundary point k = (0.5, 0, 0). Here k is in the reciprocal axes of the conventional cell."]}, "run_times": {"relaxation_and_ground_state": ["The learned potential PET-MAD, first guess at the structure, which DFT may not use (12 atoms): 12 s on 4 vCPUs (AMD EPYC).", "r²SCAN single point, 2 runs (12 atoms, 48 k-points, spin-polarised): 13 to 14 s each on 4 vCPUs (AMD EPYC).", "r²SCAN relaxation, 2 runs (12 atoms): 17 s (36 k-points, 8 steps) and 23 s (48 k-points, 9 steps) on 4 vCPUs (AMD EPYC).", "r²SCAN relaxation (12 atoms, 224 k-points, 2 steps): 10 s on 16 vCPUs (AMD EPYC).", "r²SCAN single point with band energies (12 atoms, 48 k-points, bands at 129 k-points): 11 s on 16 vCPUs (AMD EPYC).", "r²SCAN single point with band energies, 2 runs (12 atoms, 48 k-points): 9 s (bands at 10 k-points) and 17 s (bands at 53 k-points) on 4 vCPUs (AMD EPYC).", "Together these used 13 vCPU-minutes."]}}